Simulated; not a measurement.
{"material": "amorphous Sc₀.₈Nb₀.₂O₁.₇ on GaN", "family": "amorphous insulators on GaN and silicon carbide", "design": {"channel": "GaN", "host": "Sc", "guest": "Nb", "share": 0.2, "nitrogen": 0}, "what": "one periodic stack of partly crystallised Sc₀.₈Nb₀.₂O₁.₇ and GaN(0001), with two interfaces", "formula": "Ga120Nb8Sc32H18N120O77", "method": "Quenched from the melt with the learned potential PET-MAD, and partly relaxed in r²SCAN with the channel's inner planes held. The barriers use this stack's line-up, HSE06 edges for the channel, and dielectric-dependent PBE0 edges for the vibrating glass. The channel is two mirrored halves, whose backs are capped with hydrogen and face each other across a gap.", "check_against_measurements": {"summary": "Barriers for holes were compared with 18 photoemission values from three groups, mostly of simple oxides on GaN. A change of insulator within one group's values was 0.63 eV off, against 1.03 eV for predicting no change, but among the metal oxides alone it was hardly better than predicting no change. Barriers for electrons failed the same check (1.6 eV off, no better than no change), and oxynitrides, the interface's own dipole and the other properties are unchecked.", "properties": {"barrier for holes": {"bar": "missed, with an error in a change of 0.63 eV, where 0.5 was allowed and predicting no change gives 1.03", "least_change_taken_as_resolved": "0.65 eV"}}, "failed": {"barrier for electrons": "an error in a change of 1.63 eV, against a bar of 0.50 and 1.60 for predicting no change"}}, "known_limit": "Against 12 measured cases on GaN and SiC, ten of this method's conduction edges were within about 0.8 eV, as often high as low. MgO's was about 3 eV too low, and that of an oxide of Al and Ti 1.5 eV too high. So a change in the barrier for electrons between insulators was no better than predicting none.", "caveats": ["By our own rule, a cell is partly crystallised if its cations' strongest Bragg peak is over half a perfect crystal's. Glassy ones have 0.15 to 0.4 of it, and some lie between.", "The hybrid's gaps of these glasses can miss those of real films by about 2 eV either way. Silica's is 9.9 eV against a measured 8.9 (Afanas'ev and Stesmans, 2000), and MgO's barriers on GaN are 2.3 eV for holes and 0.1 for electrons, against a measured 1.2 and 2.8 (Supardan and colleagues, 2019)."], "quench_ps": 13.8, "partly_crystallised": true, "strongest_bragg_peak_of_the_cations": 0.502, "barriers_ev": {"electrons": 1.474, "holes": 0.945}, "r2scan_gap_at_one_k_point_ev": 2.2, "largest_force_left_ev_angstrom": 0.315, "structure_from_learned_potential": {"lattice_angstrom": [[9.567, 5.524, 0.0], [-9.567, 5.524, 0.0], [0.0, 0.0, 46.727]], "sites_fractional": [["Ga", 0.0021, 0.5024, 0.6014], ["Ga", 0.17, 0.8359, 0.5973], ["Ga", 0.0018, 0.001, 0.6004], ["Ga", 0.1705, 0.3359, 0.6017], ["Ga", 0.3313, 0.6679, 0.6009], ["Ga", 0.3353, 0.1712, 0.5994], ["Ga", 0.502, 0.5028, 0.6014], ["Ga", 0.6673, 0.8358, 0.5991], ["Ga", 0.5008, 0.0013, 0.5998], ["Ga", 0.6692, 0.338, 0.6017], ["Ga", 0.8335, 0.6662, 0.6001], ["Ga", 0.8369, 0.1683, 0.5994], ["N", 0.1666, 0.6672, 0.5863], ["N", 0.3375, 0.0058, 0.586], ["N", 0.1681, 0.1687, 0.587], ["N", 0.3349, 0.5014, 0.5873], ["N", 0.4978, 0.8344, 0.5863], ["N", 0.5024, 0.3369, 0.5873], ["N", 0.667, 0.6678, 0.5868], ["N", 0.8359, 0.0013, 0.5863], ["N", 0.6686, 0.1694, 0.5876], ["N", 0.8358, 0.5012, 0.5866], ["N", 0.0004, 0.8345, 0.5864], ["N", 0.0042, 0.3354, 0.5871], ["Ga", 0.1665, 0.6658, 0.5447], ["Ga", 0.3344, 0.0012, 0.5443], ["Ga", 0.1667, 0.1672, 0.545], ["Ga", 0.3336, 0.4999, 0.5454], ["Ga", 0.4992, 0.8331, 0.5447], ["Ga", 0.5009, 0.3343, 0.5451], ["Ga", 0.6665, 0.6664, 0.5449], ["Ga", 0.8338, 0.0001, 0.5446], ["Ga", 0.667, 0.1674, 0.5452], ["Ga", 0.834, 0.5001, 0.5451], ["Ga", 0.9994, 0.8334, 0.5446], ["Ga", 0.0012, 0.334, 0.5452], ["N", 0.0, 0.5, 0.5312], ["N", 0.1667, 0.8333, 0.5312], ["N", 0.0, 0.0, 0.5312], ["N", 0.1667, 0.3333, 0.5312], ["N", 0.3333, 0.6667, 0.5312], ["N", 0.3333, 0.1667, 0.5312], ["N", 0.5, 0.5, 0.5312], ["N", 0.6667, 0.8333, 0.5312], ["N", 0.5, 0.0, 0.5312], ["N", 0.6667, 0.3333, 0.5312], ["N", 0.8333, 0.6667, 0.5312], ["N", 0.8333, 0.1667, 0.5312], ["Ga", 0.0, 0.5, 0.4893], ["Ga", 0.1667, 0.8333, 0.4893], ["Ga", 0.0, 0.0, 0.4893], ["Ga", 0.1667, 0.3333, 0.4893], ["Ga", 0.3333, 0.6667, 0.4893], ["Ga", 0.3333, 0.1667, 0.4893], ["Ga", 0.5, 0.5, 0.4893], ["Ga", 0.6667, 0.8333, 0.4893], ["Ga", 0.5, 0.0, 0.4893], ["Ga", 0.6667, 0.3333, 0.4893], ["Ga", 0.8333, 0.6667, 0.4893], ["Ga", 0.8333, 0.1667, 0.4893], ["N", 0.1667, 0.6667, 0.4756], ["N", 0.3333, 1.0, 0.4756], ["N", 0.1667, 0.1667, 0.4756], ["N", 0.3333, 0.5, 0.4756], ["N", 0.5, 0.8333, 0.4756], ["N", 0.5, 0.3333, 0.4756], ["N", 0.6667, 0.6667, 0.4756], ["N", 0.8333, 1.0, 0.4756], ["N", 0.6667, 0.1667, 0.4756], ["N", 0.8333, 0.5, 0.4756], ["N", 0.0, 0.8333, 0.4756], ["N", 1.0, 0.3333, 0.4756], ["Ga", 0.1667, 0.6667, 0.4337], ["Ga", 0.3333, 1.0, 0.4337], ["Ga", 0.1667, 0.1667, 0.4337], ["Ga", 0.3333, 0.5, 0.4337], ["Ga", 0.5, 0.8333, 0.4337], ["Ga", 0.5, 0.3333, 0.4337], ["Ga", 0.6667, 0.6667, 0.4337], ["Ga", 0.8333, 1.0, 0.4337], ["Ga", 0.6667, 0.1667, 0.4337], ["Ga", 0.8333, 0.5, 0.4337], ["Ga", 0.0, 0.8333, 0.4337], ["Ga", 1.0, 0.3333, 0.4337], ["N", 0.0, 0.5, 0.42], ["N", 0.1667, 0.8333, 0.42], ["N", 0.0, 0.0, 0.42], ["N", 0.1667, 0.3333, 0.42], ["N", 0.3333, 0.6667, 0.42], ["N", 0.3333, 0.1667, 0.42], ["N", 0.5, 0.5, 0.42], ["N", 0.6667, 0.8333, 0.42], ["N", 0.5, 0.0, 0.42], ["N", 0.6667, 0.3333, 0.42], ["N", 0.8333, 0.6667, 0.42], ["N", 0.8333, 0.1667, 0.42], ["Ga", 0.0, 0.5, 0.3781], ["Ga", 0.1667, 0.8333, 0.3781], ["Ga", 0.0, 0.0, 0.3781], ["Ga", 0.1667, 0.3333, 0.3781], ["Ga", 0.3333, 0.6667, 0.3781], ["Ga", 0.3333, 0.1667, 0.3781], ["Ga", 0.5, 0.5, 0.3781], ["Ga", 0.6667, 0.8333, 0.3781], ["Ga", 0.5, 0.0, 0.3781], ["Ga", 0.6667, 0.3333, 0.3781], ["Ga", 0.8333, 0.6667, 0.3781], ["Ga", 0.8333, 0.1667, 0.3781], ["N", 0.1667, 0.6667, 0.3644], ["N", 0.3333, 1.0, 0.3644], ["N", 0.1667, 0.1667, 0.3644], ["N", 0.3333, 0.5, 0.3644], ["N", 0.5, 0.8333, 0.3644], ["N", 0.5, 0.3333, 0.3644], ["N", 0.6667, 0.6667, 0.3644], ["N", 0.8333, 1.0, 0.3644], ["N", 0.6667, 0.1667, 0.3644], ["N", 0.8333, 0.5, 0.3644], ["N", 0.0, 0.8333, 0.3644], ["N", 1.0, 0.3333, 0.3644], ["H", 0.3333, 1.0, 0.3426], ["H", 0.1667, 0.1667, 0.3426], ["H", 0.3333, 0.5, 0.3426], ["H", 0.5, 0.8333, 0.3426], ["H", 0.6667, 0.6667, 0.3426], ["H", 0.6667, 0.1667, 0.3426], ["H", 0.8333, 0.5, 0.3426], ["H", 0.0, 0.8333, 0.3426], ["H", 1.0, 0.3333, 0.3426], ["Ga", 0.0019, 0.5008, 0.9999], ["Ga", 0.1692, 0.833, 0.9998], ["Ga", 0.0008, 0.0009, 0.0004], ["Ga", 0.1699, 0.3347, 0.0011], ["Ga", 0.3348, 0.666, 0.9997], ["Ga", 0.3358, 0.1672, 0.0016], ["Ga", 0.501, 0.5002, 0.9997], ["Ga", 0.6685, 0.8329, 0.9999], ["Ga", 0.5018, 0.0004, 0.0009], ["Ga", 0.6705, 0.3352, 0.9989], ["Ga", 0.8338, 0.6654, 0.9996], ["Ga", 0.8349, 0.1667, 0.0001], ["N", 0.1685, 0.6658, 0.0137], ["N", 0.3349, 0.9994, 0.0144], ["N", 0.1681, 0.1675, 0.0145], ["N", 0.3356, 0.5011, 0.014], ["N", 0.5012, 0.8324, 0.0135], ["N", 0.504, 0.3354, 0.0132], ["N", 0.6676, 0.6666, 0.0136], ["N", 0.833, 0.9996, 0.014], ["N", 0.6686, 0.1677, 0.0137], ["N", 0.8361, 0.5006, 0.0138], ["N", 0.0014, 0.8331, 0.0129], ["N", 0.0016, 0.3337, 0.0135], ["Ga", 0.167, 0.6665, 0.0554], ["Ga", 0.3334, 0.9996, 0.0558], ["Ga", 0.1667, 0.1667, 0.0559], ["Ga", 0.3339, 0.5005, 0.0556], ["Ga", 0.5002, 0.833, 0.0554], ["Ga", 0.5012, 0.3341, 0.0553], ["Ga", 0.6669, 0.6667, 0.0553], ["Ga", 0.8331, 1.0, 0.0556], ["Ga", 0.6671, 0.1672, 0.0554], ["Ga", 0.8337, 0.5, 0.0554], ["Ga", 0.0002, 0.8331, 0.0551], ["Ga", 0.0001, 0.3335, 0.0555], ["N", 0.0, 0.5, 0.0693], ["N", 0.1667, 0.8333, 0.0693], ["N", 0.0, 0.0, 0.0693], ["N", 0.1667, 0.3333, 0.0693], ["N", 0.3333, 0.6667, 0.0693], ["N", 0.3333, 0.1667, 0.0693], ["N", 0.5, 0.5, 0.0693], ["N", 0.6667, 0.8333, 0.0693], ["N", 0.5, 0.0, 0.0693], ["N", 0.6667, 0.3333, 0.0693], ["N", 0.8333, 0.6667, 0.0693], ["N", 0.8333, 0.1667, 0.0693], ["Ga", 0.0, 0.5, 0.1112], ["Ga", 0.1667, 0.8333, 0.1112], ["Ga", 0.0, 0.0, 0.1112], ["Ga", 0.1667, 0.3333, 0.1112], ["Ga", 0.3333, 0.6667, 0.1112], ["Ga", 0.3333, 0.1667, 0.1112], ["Ga", 0.5, 0.5, 0.1112], ["Ga", 0.6667, 0.8333, 0.1112], ["Ga", 0.5, 0.0, 0.1112], ["Ga", 0.6667, 0.3333, 0.1112], ["Ga", 0.8333, 0.6667, 0.1112], ["Ga", 0.8333, 0.1667, 0.1112], ["N", 0.1667, 0.6667, 0.1249], ["N", 0.3333, 1.0, 0.1249], ["N", 0.1667, 0.1667, 0.1249], ["N", 0.3333, 0.5, 0.1249], ["N", 0.5, 0.8333, 0.1249], ["N", 0.5, 0.3333, 0.1249], ["N", 0.6667, 0.6667, 0.1249], ["N", 0.8333, 1.0, 0.1249], ["N", 0.6667, 0.1667, 0.1249], ["N", 0.8333, 0.5, 0.1249], ["N", 0.0, 0.8333, 0.1249], ["N", 1.0, 0.3333, 0.1249], ["Ga", 0.1667, 0.6667, 0.1667], ["Ga", 0.3333, 1.0, 0.1667], ["Ga", 0.1667, 0.1667, 0.1667], ["Ga", 0.3333, 0.5, 0.1667], ["Ga", 0.5, 0.8333, 0.1667], ["Ga", 0.5, 0.3333, 0.1667], ["Ga", 0.6667, 0.6667, 0.1667], ["Ga", 0.8333, 1.0, 0.1667], ["Ga", 0.6667, 0.1667, 0.1667], ["Ga", 0.8333, 0.5, 0.1667], ["Ga", 0.0, 0.8333, 0.1667], ["Ga", 1.0, 0.3333, 0.1667], ["N", 0.0, 0.5, 0.1804], ["N", 0.1667, 0.8333, 0.1804], ["N", 0.0, 0.0, 0.1804], ["N", 0.1667, 0.3333, 0.1804], ["N", 0.3333, 0.6667, 0.1804], ["N", 0.3333, 0.1667, 0.1804], ["N", 0.5, 0.5, 0.1804], ["N", 0.6667, 0.8333, 0.1804], ["N", 0.5, 0.0, 0.1804], ["N", 0.6667, 0.3333, 0.1804], ["N", 0.8333, 0.6667, 0.1804], ["N", 0.8333, 0.1667, 0.1804], ["Ga", 0.0, 0.5, 0.2223], ["Ga", 0.1667, 0.8333, 0.2223], ["Ga", 0.0, 0.0, 0.2223], ["Ga", 0.1667, 0.3333, 0.2223], ["Ga", 0.3333, 0.6667, 0.2223], ["Ga", 0.3333, 0.1667, 0.2223], ["Ga", 0.5, 0.5, 0.2223], ["Ga", 0.6667, 0.8333, 0.2223], ["Ga", 0.5, 0.0, 0.2223], ["Ga", 0.6667, 0.3333, 0.2223], ["Ga", 0.8333, 0.6667, 0.2223], ["Ga", 0.8333, 0.1667, 0.2223], ["N", 0.1667, 0.6667, 0.236], ["N", 0.3333, 1.0, 0.236], ["N", 0.1667, 0.1667, 0.236], ["N", 0.3333, 0.5, 0.236], ["N", 0.5, 0.8333, 0.236], ["N", 0.5, 0.3333, 0.236], ["N", 0.6667, 0.6667, 0.236], ["N", 0.8333, 1.0, 0.236], ["N", 0.6667, 0.1667, 0.236], ["N", 0.8333, 0.5, 0.236], ["N", 0.0, 0.8333, 0.236], ["N", 1.0, 0.3333, 0.236], ["H", 0.3333, 1.0, 0.2579], ["H", 0.1667, 0.1667, 0.2579], ["H", 0.3333, 0.5, 0.2579], ["H", 0.5, 0.8333, 0.2579], ["H", 0.6667, 0.6667, 0.2579], ["H", 0.6667, 0.1667, 0.2579], ["H", 0.8333, 0.5, 0.2579], ["H", 0.0, 0.8333, 0.2579], ["H", 1.0, 0.3333, 0.2579], ["O", 0.4043, 0.871, 0.7373], ["Sc", 0.0041, 0.8331, 0.6589], ["O", 0.0342, 0.3177, 0.8582], ["O", 0.3401, 0.5353, 0.6884], ["O", 0.4192, 0.9305, 0.8067], ["O", 0.8395, 0.9928, 0.6867], ["O", 0.613, 0.4794, 0.8468], ["O", 0.4891, 0.0065, 0.6409], ["O", 0.8961, 0.7508, 0.6969], ["O", 0.0071, 0.3324, 0.6846], ["O", 0.7015, 0.4275, 0.7938], ["O", 0.4954, 0.6573, 0.9152], ["O", 0.0572, 0.7701, 0.7459], ["Sc", 0.1716, 0.1609, 0.9402], ["O", 0.3538, 0.8504, 0.9123], ["Sc", 0.143, 0.2613, 0.8801], ["O", 0.9688, 0.7893, 0.8625], ["O", 0.6463, 0.8449, 0.6377], ["Sc", 0.132, 0.9545, 0.8422], ["O", 0.2432, 0.2041, 0.6978], ["O", 0.1806, 0.3437, 0.961], ["Sc", 0.0047, 0.3376, 0.9366], ["O", 0.668, 0.0046, 0.9155], ["O", 0.3402, 0.6644, 0.9593], ["Sc", 0.2299, 0.8653, 0.7224], ["Sc", 0.7821, 0.9629, 0.7678], ["Sc", 0.6928, 0.5242, 0.6679], ["O", 0.4268, 0.2214, 0.8158], ["O", 0.8381, 0.6717, 0.6395], ["O", 0.8331, 0.8411, 0.9144], ["O", 0.749, 0.1158, 0.7491], ["Sc", 0.1748, 0.674, 0.9342], ["Nb", 0.5987, 0.9968, 0.822], ["O", 0.5276, 0.8518, 0.6891], ["Nb", 0.2277, 0.3772, 0.7622], ["O", 0.0087, 0.504, 0.9596], ["O", 0.5311, 0.904, 0.8587], ["Sc", 0.6644, 0.0015, 0.663], ["O", 0.6371, 0.6649, 0.6884], ["Sc", 0.8327, 0.342, 0.6629], ["O", 0.8059, 0.1322, 0.8327], ["Sc", 0.4335, 0.7137, 0.7253], ["O", 0.4258, 0.0747, 0.6962], ["Sc", 0.0025, 0.1648, 0.6622], ["O", 0.6492, 0.8929, 0.7997], ["O", 0.2611, 0.0443, 0.7466], ["Sc", 0.7188, 0.298, 0.7675], ["Sc", 0.0037, 0.8326, 0.9051], ["O", 0.8123, 0.6423, 0.9606], ["Sc", 0.1649, 0.5375, 0.6701], ["O", 0.6722, 0.8348, 0.9597], ["Sc", 0.0033, 0.1765, 0.8219], ["O", 0.3206, 0.6538, 0.6401], ["O", 0.7307, 0.5541, 0.9064], ["Sc", 0.6808, 0.6673, 0.9339], ["O", 0.5978, 0.1656, 0.8563], ["O", 0.1449, 0.6586, 0.7013], ["O", 0.4987, 0.13, 0.9114], ["O", 0.6384, 0.806, 0.7372], ["Nb", 0.3914, 0.2278, 0.7214], ["O", 0.1914, 0.8293, 0.9608], ["O", 0.1757, 0.9576, 0.8016], ["O", 0.177, 0.3199, 0.642], ["Sc", 0.7977, 0.5822, 0.8662], ["Sc", 0.5118, 0.8411, 0.9357], ["O", 0.9602, 0.0315, 0.7905], ["Nb", 0.7801, 0.8275, 0.7083], ["O", 0.6269, 0.1677, 0.7998], ["O", 0.6918, 0.3369, 0.9598], ["O", 0.0071, 0.4906, 0.6405], ["O", 0.1601, 0.3373, 0.7987], ["Sc", 0.3866, 0.0683, 0.788], ["O", 0.1821, 0.4995, 0.9168], ["Sc", 0.4975, 0.6851, 0.6613], ["O", 0.6847, 0.3603, 0.6407], ["Sc", 0.8379, 0.5037, 0.9349], ["O", 0.013, 0.6605, 0.9133], ["O", 0.0076, 0.0017, 0.6405], ["O", 0.3048, 0.3405, 0.911], ["O", 0.1849, 0.8612, 0.6367], ["Sc", 0.8385, 0.002, 0.9346], ["Nb", 0.6124, 0.3331, 0.8273], ["Sc", 0.0669, 0.9417, 0.7664], ["O", 0.5046, 0.5073, 0.6417], ["O", 0.8413, 0.3254, 0.9116], ["Nb", 0.4591, 0.0031, 0.8797], ["O", 0.0743, 0.27, 0.7401], ["Nb", 0.3475, 0.5009, 0.9329], ["O", 0.3068, 0.5626, 0.7531], ["Sc", 0.9043, 0.261, 0.7226], ["O", 0.5392, 0.1969, 0.7446], ["O", 0.8975, 0.906, 0.7412], ["Sc", 0.5711, 0.0493, 0.7224], ["Sc", 0.9582, 0.5979, 0.7201], ["O", 0.4895, 0.5108, 0.9599], ["O", 0.8225, 0.479, 0.689], ["O", 0.8406, 0.1637, 0.6397], ["Sc", 0.347, 0.3671, 0.6695], ["O", 0.1757, 0.9273, 0.6851], ["O", 0.5062, 0.0021, 0.961], ["Sc", 0.6708, 0.1728, 0.9361], ["O", 0.8411, 0.1727, 0.96], ["O", 0.7223, 0.1657, 0.6922], ["Nb", 0.3345, 0.0183, 0.6593], ["O", 0.1755, 0.0121, 0.915], ["O", 0.3231, 0.1533, 0.9626], ["Sc", 0.3319, 0.0055, 0.939], ["O", 0.999, 0.0226, 0.9616], ["O", 0.3698, 0.3308, 0.7517], ["O", 0.8916, 0.4136, 0.7421], ["O", 0.3419, 0.1718, 0.641], ["O", 0.3003, 0.9732, 0.8627], ["O", 0.1049, 0.1171, 0.8505], ["Sc", 0.8361, 0.2742, 0.8656], ["O", 0.0147, 0.1763, 0.914], ["O", 0.8155, 0.4255, 0.8498], ["O", 0.5097, 0.3675, 0.695]]}, "structure_after_r2scan": {"lattice_angstrom": [[9.567, 5.524, 0.0], [-9.567, 5.524, 0.0], [0.0, 0.0, 46.727]], "sites_fractional": [["Ga", 0.998, 0.4992, 0.6015], ["Ga", 0.1662, 0.8332, 0.5973], ["Ga", 0.9987, 0.9987, 0.6006], ["Ga", 0.167, 0.3336, 0.6019], ["Ga", 0.3274, 0.6652, 0.601], ["Ga", 0.3325, 0.1689, 0.5994], ["Ga", 0.4983, 0.5004, 0.6014], ["Ga", 0.6643, 0.8335, 0.5994], ["Ga", 0.4975, 0.999, 0.5998], ["Ga", 0.6658, 0.3359, 0.6017], ["Ga", 0.83, 0.6636, 0.6001], ["Ga", 0.8338, 0.1661, 0.5997], ["N", 0.1629, 0.6646, 0.5863], ["N", 0.3344, 0.0035, 0.5859], ["N", 0.1654, 0.1666, 0.5871], ["N", 0.3318, 0.4993, 0.5873], ["N", 0.4946, 0.8322, 0.5864], ["N", 0.4992, 0.3348, 0.5872], ["N", 0.6638, 0.6657, 0.5868], ["N", 0.833, 0.9994, 0.5865], ["N", 0.6656, 0.1672, 0.5876], ["N", 0.8327, 0.4989, 0.5865], ["N", 0.9972, 0.8324, 0.5864], ["N", 0.0011, 0.3331, 0.5872], ["Ga", 0.166, 0.6654, 0.5448], ["Ga", 0.334, 0.001, 0.5443], ["Ga", 0.1662, 0.167, 0.5451], ["Ga", 0.333, 0.4996, 0.5455], ["Ga", 0.4987, 0.8328, 0.5449], ["Ga", 0.5004, 0.3341, 0.5452], ["Ga", 0.666, 0.6661, 0.5451], ["Ga", 0.8334, 0.9999, 0.5448], ["Ga", 0.6666, 0.1671, 0.5453], ["Ga", 0.8336, 0.4998, 0.5451], ["Ga", 0.9988, 0.8332, 0.5447], ["Ga", 0.0007, 0.3337, 0.5454], ["N", 0.0, 0.5, 0.5312], ["N", 0.1667, 0.8333, 0.5312], ["N", 0.0, 0.0, 0.5312], ["N", 0.1667, 0.3333, 0.5312], ["N", 0.3333, 0.6667, 0.5312], ["N", 0.3333, 0.1667, 0.5312], ["N", 0.5, 0.5, 0.5312], ["N", 0.6667, 0.8333, 0.5312], ["N", 0.5, 0.0, 0.5312], ["N", 0.6667, 0.3333, 0.5312], ["N", 0.8333, 0.6667, 0.5312], ["N", 0.8333, 0.1667, 0.5312], ["Ga", 0.0, 0.5, 0.4893], ["Ga", 0.1667, 0.8333, 0.4893], ["Ga", 0.0, 0.0, 0.4893], ["Ga", 0.1667, 0.3333, 0.4893], ["Ga", 0.3333, 0.6667, 0.4893], ["Ga", 0.3333, 0.1667, 0.4893], ["Ga", 0.5, 0.5, 0.4893], ["Ga", 0.6667, 0.8333, 0.4893], ["Ga", 0.5, 0.0, 0.4893], ["Ga", 0.6667, 0.3333, 0.4893], ["Ga", 0.8333, 0.6667, 0.4893], ["Ga", 0.8333, 0.1667, 0.4893], ["N", 0.1667, 0.6667, 0.4756], ["N", 0.3333, 1.0, 0.4756], ["N", 0.1667, 0.1667, 0.4756], ["N", 0.3333, 0.5, 0.4756], ["N", 0.5, 0.8333, 0.4756], ["N", 0.5, 0.3333, 0.4756], ["N", 0.6667, 0.6667, 0.4756], ["N", 0.8333, 1.0, 0.4756], ["N", 0.6667, 0.1667, 0.4756], ["N", 0.8333, 0.5, 0.4756], ["N", 0.0, 0.8333, 0.4756], ["N", 1.0, 0.3333, 0.4756], ["Ga", 0.1667, 0.6667, 0.4337], ["Ga", 0.3333, 1.0, 0.4337], ["Ga", 0.1667, 0.1667, 0.4337], ["Ga", 0.3333, 0.5, 0.4337], ["Ga", 0.5, 0.8333, 0.4337], ["Ga", 0.5, 0.3333, 0.4337], ["Ga", 0.6667, 0.6667, 0.4337], ["Ga", 0.8333, 1.0, 0.4337], ["Ga", 0.6667, 0.1667, 0.4337], ["Ga", 0.8333, 0.5, 0.4337], ["Ga", 0.0, 0.8333, 0.4337], ["Ga", 1.0, 0.3333, 0.4337], ["N", 0.0, 0.5, 0.42], ["N", 0.1667, 0.8333, 0.42], ["N", 0.0, 0.0, 0.42], ["N", 0.1667, 0.3333, 0.42], ["N", 0.3333, 0.6667, 0.42], ["N", 0.3333, 0.1667, 0.42], ["N", 0.5, 0.5, 0.42], ["N", 0.6667, 0.8333, 0.42], ["N", 0.5, 0.0, 0.42], ["N", 0.6667, 0.3333, 0.42], ["N", 0.8333, 0.6667, 0.42], ["N", 0.8333, 0.1667, 0.42], ["Ga", 0.0, 0.5, 0.3781], ["Ga", 0.1667, 0.8333, 0.3781], ["Ga", 0.0, 0.0, 0.3781], ["Ga", 0.1667, 0.3333, 0.3781], ["Ga", 0.3333, 0.6667, 0.3781], ["Ga", 0.3333, 0.1667, 0.3781], ["Ga", 0.5, 0.5, 0.3781], ["Ga", 0.6667, 0.8333, 0.3781], ["Ga", 0.5, 0.0, 0.3781], ["Ga", 0.6667, 0.3333, 0.3781], ["Ga", 0.8333, 0.6667, 0.3781], ["Ga", 0.8333, 0.1667, 0.3781], ["N", 0.1667, 0.6667, 0.3644], ["N", 0.3333, 1.0, 0.3644], ["N", 0.1667, 0.1667, 0.3644], ["N", 0.3333, 0.5, 0.3644], ["N", 0.5, 0.8333, 0.3644], ["N", 0.5, 0.3333, 0.3644], ["N", 0.6667, 0.6667, 0.3644], ["N", 0.8333, 1.0, 0.3644], ["N", 0.6667, 0.1667, 0.3644], ["N", 0.8333, 0.5, 0.3644], ["N", 0.0, 0.8333, 0.3644], ["N", 1.0, 0.3333, 0.3644], ["H", 0.3333, 1.0, 0.3426], ["H", 0.1667, 0.1667, 0.3426], ["H", 0.3333, 0.5, 0.3426], ["H", 0.5, 0.8333, 0.3426], ["H", 0.6667, 0.6667, 0.3426], ["H", 0.6667, 0.1667, 0.3426], ["H", 0.8333, 0.5, 0.3426], ["H", 0.0, 0.8333, 0.3426], ["H", 1.0, 0.3333, 0.3426], ["Ga", 0.9991, 0.4995, 0.9998], ["Ga", 0.1661, 0.831, 0.9999], ["Ga", 0.998, 0.0, 0.0004], ["Ga", 0.1673, 0.3335, 0.001], ["Ga", 0.3321, 0.6648, 0.9995], ["Ga", 0.3329, 0.1659, 0.0016], ["Ga", 0.4982, 0.4989, 0.9996], ["Ga", 0.6657, 0.8317, 0.9997], ["Ga", 0.4993, 0.9988, 0.0009], ["Ga", 0.6678, 0.3333, 0.9991], ["Ga", 0.8308, 0.6639, 0.9994], ["Ga", 0.8319, 0.165, 0.0], ["N", 0.1662, 0.6643, 0.0137], ["N", 0.3325, 0.9981, 0.0143], ["N", 0.1657, 0.1666, 0.0144], ["N", 0.3333, 0.5001, 0.014], ["N", 0.4986, 0.831, 0.0134], ["N", 0.5016, 0.3343, 0.0132], ["N", 0.6651, 0.6654, 0.0135], ["N", 0.8304, 0.9984, 0.0139], ["N", 0.6662, 0.1661, 0.0137], ["N", 0.8337, 0.4994, 0.0137], ["N", 0.9987, 0.8319, 0.0128], ["N", 0.9991, 0.3325, 0.0134], ["Ga", 0.1667, 0.6662, 0.0553], ["Ga", 0.3332, 0.9995, 0.0557], ["Ga", 0.1663, 0.1667, 0.0558], ["Ga", 0.3336, 0.5003, 0.0555], ["Ga", 0.4998, 0.8328, 0.0553], ["Ga", 0.5008, 0.334, 0.0552], ["Ga", 0.6665, 0.6665, 0.0552], ["Ga", 0.8327, 0.9998, 0.0555], ["Ga", 0.6667, 0.1669, 0.0554], ["Ga", 0.8334, 0.5, 0.0553], ["Ga", 0.9997, 0.8329, 0.055], ["Ga", 0.9997, 0.3333, 0.0553], ["N", 0.0, 0.5, 0.0693], ["N", 0.1667, 0.8333, 0.0693], ["N", 0.0, 0.0, 0.0693], ["N", 0.1667, 0.3333, 0.0693], ["N", 0.3333, 0.6667, 0.0693], ["N", 0.3333, 0.1667, 0.0693], ["N", 0.5, 0.5, 0.0693], ["N", 0.6667, 0.8333, 0.0693], ["N", 0.5, 0.0, 0.0693], ["N", 0.6667, 0.3333, 0.0693], ["N", 0.8333, 0.6667, 0.0693], ["N", 0.8333, 0.1667, 0.0693], ["Ga", 0.0, 0.5, 0.1112], ["Ga", 0.1667, 0.8333, 0.1112], ["Ga", 0.0, 0.0, 0.1112], ["Ga", 0.1667, 0.3333, 0.1112], ["Ga", 0.3333, 0.6667, 0.1112], ["Ga", 0.3333, 0.1667, 0.1112], ["Ga", 0.5, 0.5, 0.1112], ["Ga", 0.6667, 0.8333, 0.1112], ["Ga", 0.5, 0.0, 0.1112], ["Ga", 0.6667, 0.3333, 0.1112], ["Ga", 0.8333, 0.6667, 0.1112], ["Ga", 0.8333, 0.1667, 0.1112], ["N", 0.1667, 0.6667, 0.1249], ["N", 0.3333, 1.0, 0.1249], ["N", 0.1667, 0.1667, 0.1249], ["N", 0.3333, 0.5, 0.1249], ["N", 0.5, 0.8333, 0.1249], ["N", 0.5, 0.3333, 0.1249], ["N", 0.6667, 0.6667, 0.1249], ["N", 0.8333, 1.0, 0.1249], ["N", 0.6667, 0.1667, 0.1249], ["N", 0.8333, 0.5, 0.1249], ["N", 0.0, 0.8333, 0.1249], ["N", 1.0, 0.3333, 0.1249], ["Ga", 0.1667, 0.6667, 0.1667], ["Ga", 0.3333, 1.0, 0.1667], ["Ga", 0.1667, 0.1667, 0.1667], ["Ga", 0.3333, 0.5, 0.1667], ["Ga", 0.5, 0.8333, 0.1667], ["Ga", 0.5, 0.3333, 0.1667], ["Ga", 0.6667, 0.6667, 0.1667], ["Ga", 0.8333, 1.0, 0.1667], ["Ga", 0.6667, 0.1667, 0.1667], ["Ga", 0.8333, 0.5, 0.1667], ["Ga", 0.0, 0.8333, 0.1667], ["Ga", 1.0, 0.3333, 0.1667], ["N", 0.0, 0.5, 0.1804], ["N", 0.1667, 0.8333, 0.1804], ["N", 0.0, 0.0, 0.1804], ["N", 0.1667, 0.3333, 0.1804], ["N", 0.3333, 0.6667, 0.1804], ["N", 0.3333, 0.1667, 0.1804], ["N", 0.5, 0.5, 0.1804], ["N", 0.6667, 0.8333, 0.1804], ["N", 0.5, 0.0, 0.1804], ["N", 0.6667, 0.3333, 0.1804], ["N", 0.8333, 0.6667, 0.1804], ["N", 0.8333, 0.1667, 0.1804], ["Ga", 0.0, 0.5, 0.2223], ["Ga", 0.1667, 0.8333, 0.2223], ["Ga", 0.0, 0.0, 0.2223], ["Ga", 0.1667, 0.3333, 0.2223], ["Ga", 0.3333, 0.6667, 0.2223], ["Ga", 0.3333, 0.1667, 0.2223], ["Ga", 0.5, 0.5, 0.2223], ["Ga", 0.6667, 0.8333, 0.2223], ["Ga", 0.5, 0.0, 0.2223], ["Ga", 0.6667, 0.3333, 0.2223], ["Ga", 0.8333, 0.6667, 0.2223], ["Ga", 0.8333, 0.1667, 0.2223], ["N", 0.1667, 0.6667, 0.236], ["N", 0.3333, 1.0, 0.236], ["N", 0.1667, 0.1667, 0.236], ["N", 0.3333, 0.5, 0.236], ["N", 0.5, 0.8333, 0.236], ["N", 0.5, 0.3333, 0.236], ["N", 0.6667, 0.6667, 0.236], ["N", 0.8333, 1.0, 0.236], ["N", 0.6667, 0.1667, 0.236], ["N", 0.8333, 0.5, 0.236], ["N", 0.0, 0.8333, 0.236], ["N", 1.0, 0.3333, 0.236], ["H", 0.3333, 1.0, 0.2579], ["H", 0.1667, 0.1667, 0.2579], ["H", 0.3333, 0.5, 0.2579], ["H", 0.5, 0.8333, 0.2579], ["H", 0.6667, 0.6667, 0.2579], ["H", 0.6667, 0.1667, 0.2579], ["H", 0.8333, 0.5, 0.2579], ["H", 0.0, 0.8333, 0.2579], ["H", 1.0, 0.3333, 0.2579], ["O", 0.3836, 0.8512, 0.7348], ["Sc", 0.9945, 0.8272, 0.6594], ["O", 0.0201, 0.3116, 0.8581], ["O", 0.3302, 0.5312, 0.6885], ["O", 0.4408, 0.9734, 0.8012], ["O", 0.8333, 0.9952, 0.6879], ["O", 0.6322, 0.5057, 0.8412], ["O", 0.4819, 0.0002, 0.6408], ["O", 0.8824, 0.7493, 0.6961], ["O", 0.9948, 0.3241, 0.6847], ["O", 0.6956, 0.4332, 0.787], ["O", 0.4872, 0.653, 0.9153], ["O", 0.0352, 0.7513, 0.7464], ["Sc", 0.1652, 0.1575, 0.9399], ["O", 0.3423, 0.843, 0.9124], ["Sc", 0.1326, 0.2607, 0.88], ["O", 0.9606, 0.7851, 0.8632], ["O", 0.6413, 0.8397, 0.6379], ["Sc", 0.1143, 0.9478, 0.8418], ["O", 0.2268, 0.196, 0.6964], ["O", 0.1743, 0.3411, 0.9609], ["Sc", 0.9961, 0.3328, 0.9366], ["O", 0.6612, 0.9996, 0.9154], ["O", 0.3333, 0.661, 0.9593], ["Sc", 0.2073, 0.8459, 0.7223], ["Sc", 0.7581, 0.9429, 0.7686], ["Sc", 0.6829, 0.521, 0.6676], ["O", 0.4392, 0.2317, 0.8147], ["O", 0.8304, 0.6667, 0.6393], ["O", 0.8257, 0.8359, 0.9148], ["O", 0.7269, 0.0961, 0.7486], ["Sc", 0.1665, 0.6691, 0.9338], ["Nb", 0.5948, 0.0014, 0.8237], ["O", 0.5267, 0.8458, 0.6893], ["Nb", 0.2091, 0.3587, 0.7627], ["O", 0.0018, 0.4999, 0.9596], ["O", 0.4938, 0.8854, 0.856], ["Sc", 0.6585, 0.9979, 0.6632], ["O", 0.6232, 0.6552, 0.6885], ["Sc", 0.8203, 0.3349, 0.6636], ["O", 0.7926, 0.1014, 0.839], ["Sc", 0.4174, 0.6945, 0.7251], ["O", 0.4162, 0.0711, 0.6956], ["Sc", 0.9967, 0.1592, 0.6626], ["O", 0.6347, 0.8881, 0.8015], ["O", 0.235, 0.027, 0.7445], ["Sc", 0.7083, 0.2809, 0.7664], ["Sc", 0.9967, 0.8286, 0.9059], ["O", 0.8053, 0.6382, 0.9605], ["Sc", 0.1514, 0.5273, 0.67], ["O", 0.6651, 0.8316, 0.9597], ["Sc", 0.9847, 0.161, 0.8231], ["O", 0.3113, 0.6485, 0.6401], ["O", 0.7175, 0.5451, 0.9067], ["Sc", 0.672, 0.662, 0.9338], ["O", 0.5893, 0.1481, 0.8583], ["O", 0.1233, 0.6431, 0.7011], ["O", 0.486, 0.1208, 0.9117], ["O", 0.62, 0.7878, 0.7378], ["Nb", 0.3729, 0.2126, 0.7204], ["O", 0.1829, 0.823, 0.961], ["O", 0.1619, 0.9576, 0.8008], ["O", 0.1692, 0.3182, 0.6422], ["Sc", 0.7944, 0.5803, 0.8668], ["Sc", 0.5035, 0.8358, 0.9352], ["O", 0.9389, 0.015, 0.791], ["Nb", 0.7638, 0.8215, 0.708], ["O", 0.6829, 0.2058, 0.8052], ["O", 0.6845, 0.3307, 0.9601], ["O", 0.9954, 0.4833, 0.6406], ["O", 0.1445, 0.3215, 0.7991], ["Sc", 0.3604, 0.078, 0.7859], ["O", 0.1738, 0.4943, 0.9168], ["Sc", 0.4886, 0.6811, 0.6611], ["O", 0.675, 0.3548, 0.6406], ["Sc", 0.8278, 0.4977, 0.935], ["O", 0.0023, 0.6533, 0.9131], ["O", 0.0003, 0.997, 0.6405], ["O", 0.2969, 0.3365, 0.9109], ["O", 0.1768, 0.8561, 0.6364], ["Sc", 0.8316, 0.9981, 0.9346], ["Nb", 0.6292, 0.3546, 0.8224], ["Sc", 0.044, 0.9245, 0.7658], ["O", 0.4961, 0.5026, 0.6416], ["O", 0.8319, 0.32, 0.9117], ["Nb", 0.44, 0.9953, 0.879], ["O", 0.0556, 0.2476, 0.7408], ["Nb", 0.3391, 0.4957, 0.933], ["O", 0.2903, 0.5437, 0.7527], ["Sc", 0.8873, 0.236, 0.7219], ["O", 0.5163, 0.1775, 0.746], ["O", 0.8774, 0.892, 0.7411], ["Sc", 0.5513, 0.0334, 0.7224], ["Sc", 0.9398, 0.5773, 0.7212], ["O", 0.4827, 0.5068, 0.96], ["O", 0.8069, 0.4722, 0.6892], ["O", 0.834, 0.1592, 0.6398], ["Sc", 0.3382, 0.3632, 0.6697], ["O", 0.168, 0.9174, 0.6849], ["O", 0.4997, 0.9972, 0.9611], ["Sc", 0.6603, 0.1669, 0.9358], ["O", 0.8338, 0.1686, 0.96], ["O", 0.7071, 0.1575, 0.6921], ["Nb", 0.3266, 0.0116, 0.6588], ["O", 0.1676, 0.0064, 0.9159], ["O", 0.3161, 0.1502, 0.9627], ["Sc", 0.324, 0.0003, 0.9396], ["O", 0.9932, 0.0214, 0.9618], ["O", 0.346, 0.3041, 0.7524], ["O", 0.8789, 0.3915, 0.7409], ["O", 0.3342, 0.1654, 0.6406], ["O", 0.2823, 0.9728, 0.8626], ["O", 0.0923, 0.1115, 0.8511], ["Sc", 0.8207, 0.2624, 0.8666], ["O", 0.0065, 0.1723, 0.9141], ["O", 0.803, 0.4174, 0.8498], ["O", 0.4938, 0.3584, 0.6956]]}, "definitions": "The barrier for holes is the channel's valence edge less the insulator's, and that for electrons is the insulator's conduction edge less the channel's. By our own rule, the glass's valence edge passes over one filled level for every 20 anions, which in oxides usually puts it 0.2 to 0.7 eV under the highest, and with nitrogen can put it further. Its conduction edge passes over up to as many empty levels that are spread over fewer than ten atoms.", "run_times": ["r²SCAN and HSE06 on the channel's crystal (4 atoms): 11 s on 16 vCPUs (Intel Xeon).", "melt, quench and vibrations of the glass with PET-MAD, 6 runs (108 atoms): 2,754 to 2,903 s each on 4 vCPUs (AMD EPYC).", "r²SCAN relaxation of the glass in the DFT code, 6 runs (108 atoms): 147 to 1,071 s each on 16 vCPUs (AMD EPYC, Intel Xeon).", "levels of the glass in the DFT code, once with HSE06 and twice with dielectric-dependent PBE0, 6 runs (108 atoms): 247 to 573 s each on 16 vCPUs (AMD EPYC, Intel Xeon).", "melt and quench of the insulator on the channel with PET-MAD, 10 runs (285 atoms): 665 to 1,555 s each on 16 vCPUs (AMD EPYC, Intel Xeon).", "r²SCAN relaxation of the stack in the DFT code, 10 runs (375 atoms): 385 to 1,239 s each on 16 vCPUs (AMD EPYC, Intel Xeon)."]}